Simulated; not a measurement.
{"formula": "ThIr5", "space_group": "P6/mmm", "property": "orbital make-up of the electronic states", "method": {"name": "r²SCAN, with Löwdin's projections of the states", "program": "our DFT code", "known_error": "In our tests on 61 crystals, our DFT code and VASP agreed within 0.05 eV on a centre and 1 point on a share nine times in ten, but another choice of orbitals often changes a share by 10 to 60% of itself, and typically moves a centre by 0.1 eV, or by 0.3 for an early metal's d and 0.7 for a metal's p."}, "notes": ["Our DFT code projects the states on free atoms' orbitals, made orthogonal by Löwdin's method, and our own script averages over energy, so counts and shares are approximate.", "A shell's centre is the mean energy of the middle 80% of its filled states, over all its element's atoms, and its marks are the means around their 10% and 90% points. Its count includes its share of the bonds, so a formally empty shell has one too.", "Energies are from the Fermi level, and states are counted down to −12 eV, or −17 for Th 6d. A shell may have gaps between its marks, so its centre is a mean and needn't be a level. Weight in a distant band can pull a mark far out, and the centre too.", "Densities of states are of both spins, and are converged to about 5%, except beside narrow peaks and in dips. Those at the Fermi level are averaged over about 0.1 eV, so beside a steep edge they take in its tail.", "The rest of the states lies in shells that aren't named, such as most elements' outer s, or in no orbital, as between the atoms. Most metals' empty p shells aren't projected on, so their neighbours' counts and shares take in part of that weight.", "The d shell of Th is wide enough to take in part of the neighbours' states, so its weight in the filled states and at the Fermi level can be too high.", "The f shell of Th is empty in the free atom, so its count is mixed in from other states, and its weight in the filled states and at the Fermi level depends much on the projection.", "These states are calculated without spin–orbit coupling, which would split Ir 5d, Th 5f and Th 6d."], "values": {"filled_shells": {"Th 6d": {"electrons_per_atom": 2.7, "centre_eV": -3.18, "lower_mark_eV": -6.2, "upper_mark_eV": -0.7}, "Th 5f": {"electrons_per_atom": 0.6, "centre_eV": -1.82, "lower_mark_eV": -4.9, "upper_mark_eV": -0.2}, "Ir 5d": {"electrons_per_atom": 7.9, "centre_eV": -3.1, "lower_mark_eV": -5.8, "upper_mark_eV": -0.5}}, "states_at_the_fermi_level_per_eV_per_atom": 0.99, "mean_states_per_eV_per_atom_in_ranges_from_the_fermi_level": {"−1.5 to 0 eV": 1.36, "−0.3 to 0 eV": 1.32, "0 to 0.3 eV": 0.78, "0 to 1.5 eV": 0.65}, "shares_at_the_fermi_level_percent": {"Ir 5d": 80, "Th 6d": 6, "Th 5f": 4, "the rest": 9}, "states_at_the_fermi_level_per_eV_per_atom_of_its_element": {"Th 6d": 0.37, "Th 5f": 0.25, "Ir 5d": 0.96}}, "structure": {"cell": {"a": 5.298, "c": 4.349}, "sites": [["Th", "1a", 0, 0, 0], ["Ir", "2c", "1/3", "2/3", 0], ["Ir", "3g", 0.5, 0, 0.5]], "relaxed_in": "r²SCAN", "starting_structure": "a measured one from the Crystallography Open Database"}, "ground_state": {"method": "r²SCAN", "program": "our DFT code", "energy_above_hull_meV_per_atom": 30, "magnetic_order": "none"}, "notes_on_the_results": {"notes": ["Within 1.5 eV of the Fermi level the density of states, per eV and atom and averaged over about 0.1 eV, is highest (1.80) at −1.00 eV. It stays above half of that from −1.28 to +0.08 eV. Within 1.5 eV of the Fermi level it is lowest (0.43) at the upper end of that range."]}, "run_times": {"this_property": ["Our DFT code, r²SCAN single point with density of states (6 atoms, 8×8×8 k-mesh, 2,940-point k-mesh for the density of states): 33 s on 4 vCPUs (AMD EPYC)."]}}